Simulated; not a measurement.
{"formula": "Bi3TeCl7", "space_group": "P3m1", "property": "refractive index and optical absorption", "method": {"name": "r²SCAN with spin–orbit coupling, by independent particles, with the shift that would give HSE06's gap without the coupling, and without excitons, local fields or phonons", "program": "dft", "known_error": "In our tests it missed 15 measured gaps of compounds of Tl, Pb or Bi by 0.4 eV on average, mostly too low, and eight refractive indices were 4% too high."}, "notes": ["Each transition is smeared by 0.1 eV, which limits how well an onset is placed.", "Local fields would lower the index and the absorption most for light polarised perpendicular to its layers. In our tests on four layered semiconductors, that index less the one within the layers was 0.2 to 0.6 too high, so a large birefringence may be half the real one, and a small one many times too small or of the wrong sign.", "The remaining notes are on the crystal's structure and ground state.", "Without spin–orbit coupling, the gap in r²SCAN+rVV10 of a compound of Pb, Bi or Po can be far wider than the real one, as it is in PbTe and Bi₂Te₃.", "With spin–orbit coupling a gap in r²SCAN+rVV10 is usually too narrow, so it needn't be nearer the real one than the gap without."], "values": {"refractive_index_at_long_wavelengths": 2.37, "electronic_permittivity": 5.6, "refractive_index_at_589_nm": 2.68, "refractive_index_at_589_nm_by_polarisation": {"across c": 2.76, "along c": 2.52}, "birefringence_at_long_wavelengths": 0.108, "birefringence_at_589_nm": 0.241, "abbe_number": null, "onset_of_direct_absorption_at_1_per_μm_eV": 2.52, "onset_above_band_gap_eV": 0.39, "onset_of_direct_absorption_at_10_per_μm_eV": 2.54, "direct_absorption_at_589_nm_per_μm": 0, "efficiency_of_an_ideal_solar_cell_0.5_μm_thick_by_direct_absorption_percent": 9.9}, "structure": {"cell": {"a": 8.133, "c": 6.244}, "sites": [["Bi", "3d", 0.165, 0.835, 0], ["Te", "1a", 0, 0, 0.3044], ["Cl", "1b", "1/3", "2/3", 0.7227], ["Cl", "3d", 0.4912, 0.5088, 0.2367], ["Cl", "3d", 0.8358, 0.1642, 0.7637]], "relaxed_in": "r²SCAN+rVV10", "starting_structure": "a calculated one, made by putting other elements into a structure from the Materials Project or the Crystallography Open Database and relaxing it with the learned potential PET-OMat"}, "ground_state": {"method": "r²SCAN+rVV10", "program": "dft", "energy_above_hull_meV_per_atom": 47, "magnetic_order": "none"}, "notes_on_the_results": {"notes": ["Every transition is moved up by 0.43 eV, which without the coupling would make the least direct gap 3.44 eV, as in HSE06. The coupling narrows r²SCAN's least direct gap by 0.92 eV, to 2.09 eV, which the shift makes 2.52 eV. It narrows r²SCAN's band gap by 0.93 eV, and the same change turns the 3.06 eV in HSE06 into 2.13 eV.", "The polarisations' onsets lie close together: their spread, from where one reaches 1 per μm to where all do, is 0.01 eV.", "Up to 10 eV, the mean ε₂, smoothed by 0.1 eV, has peaks of 3.7 at 2.7 eV, 6.4 at 3.8 eV and 7.7 at 4.9 eV.", "The mean index rises by 0.6471 from 656 to 486 nm, for an Abbe number of 2.6, which doesn't count, since the crystal absorbs at or near those wavelengths.", "Sunlight (AM1.5G) offers 11.9 mA/cm² above the band gap of 2.13 eV, of which a film 500 nm thick on a mirror, with no reflection at its front, absorbs 6.0 by direct transitions. With only the radiative loss of a perfect absorber with that gap, a film's efficiency would be 9.9%. With so indirect a gap a real film also absorbs with a phonon's help, as silicon does, and could be far more efficient.", "Without the coupling, by the same functional and shift, absorption would reach 1 per μm at 3.44 eV, which is 0.38 eV above its band gap of 3.06 eV; the index at 589 nm would be 2.42; the Abbe number would be 10.7; a film's efficiency would be 1.3%."]}, "run_times": {"this_property": ["r²SCAN single point, 2 runs (11 atoms): 16 s (150 k-points) and 18 s (36 k-points) on 4 vCPUs (Intel Xeon).", "r²SCAN single point with band energies (11 atoms, 36 k-points, bands at 58 k-points): 12 s on 16 vCPUs (Intel Xeon).", "r²SCAN single point with band energies, 2 runs (11 atoms, 36 k-points): 11 s (bands at 9 k-points) and 46 s (bands at 54 k-points) on 4 vCPUs (Intel Xeon).", "HSE06 single point with band energies (11 atoms, 36 k-points, bands at 4 k-points): 45 s on 16 vCPUs (Intel Xeon).", "r²SCAN+SOC single point with band energies (11 atoms, 36 k-points, with a search for the band edges over many further k-points): 26 s on 16 vCPUs (Intel Xeon).", "r²SCAN+SOC single point with independent-particle optics (11 atoms, 48 k-points, 3,072-point k-mesh for the optics, 234 bands): 10 min on 16 vCPUs (Intel Xeon).", "r²SCAN single point with independent-particle optics (11 atoms, 48 k-points, 3,072-point k-mesh for the optics, 117 bands): 64 s on 16 vCPUs (AMD EPYC).", "r²SCAN single point with independent-particle optics (11 atoms, 60 k-points, 117 bands, k·p interpolation between the k-points): 41 s on 4 vCPUs (Intel Xeon).", "Together these used 3.5 vCPU-hours."]}}